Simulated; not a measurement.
{"formula": "Na2UMo2O10", "space_group": "P2_12_12_1", "property": "electric field gradients and quadrupole couplings", "method": {"name": "r²SCAN", "program": "dft", "known_error": "In our tests on 74 crystals, 83 quadrupole couplings of various elements lay typically 10% from the measured ones, and within 25% four times in five, though small ones can be far off."}, "notes": ["The gradients are for atoms at rest. Vzz is the tensor's principal value of largest size. A coupling is the size of eQVzz/h, for the isotope's tabulated quadrupole moment Q (Stone, IAEA, INDC(NDS)-0833, 2021). A site's number counts its element's sites in the structure's order. The gradients are calculated with harder PAW data than usual, which can change the gradients at elements other than U by about a tenth.", "Spin–orbit coupling is left out, which can move the gradients at and beside U. In our tests it moved some heavy elements' by next to nothing, and Bi's in Bi₂Se₃ by over half.", "The remaining notes are on the crystal's structure and ground state.", "Where empty 5f levels set the gap, that in r²SCAN can be far narrower than a hybrid functional's, and we haven't tested it against measurement.", "With spin–orbit coupling a gap in r²SCAN is usually too narrow, so it needn't be nearer the real one than the gap without."], "caution": "Some of these results are doubtful; see the notes after them.", "values": {"sites": {"Na1": {"Vzz_1e21_V_per_m2": 0.62, "asymmetry": 0.99, "isotope": "23Na", "quadrupole_coupling_size_MHz": 1.56, "highest_NQR_line_MHz": 0.9}, "Na2": {"Vzz_1e21_V_per_m2": 0.9, "asymmetry": 0.77, "isotope": "23Na", "quadrupole_coupling_size_MHz": 2.26, "highest_NQR_line_MHz": 1.24}, "U": {"Vzz_1e21_V_per_m2": 95.8, "asymmetry": 0.11, "Vzz_axis": "towards a neighbouring O"}, "Mo1": {"Vzz_1e21_V_per_m2": -3.56, "asymmetry": 0.52, "isotope": "95Mo", "quadrupole_coupling_size_MHz": 1.89, "highest_NQR_line_MHz": 0.542}, "Mo2": {"Vzz_1e21_V_per_m2": -1.85, "asymmetry": 0.21, "isotope": "95Mo", "quadrupole_coupling_size_MHz": 0.983, "highest_NQR_line_MHz": 0.292}, "O1": {"Vzz_1e21_V_per_m2": 2.63, "asymmetry": 0.33, "isotope": "17O", "quadrupole_coupling_size_MHz": 1.63, "highest_NQR_line_MHz": 0.479}, "O2": {"Vzz_1e21_V_per_m2": 3.38, "asymmetry": 0.8, "isotope": "17O", "quadrupole_coupling_size_MHz": 2.09, "highest_NQR_line_MHz": 0.572}, "O3": {"Vzz_1e21_V_per_m2": -1.62, "asymmetry": 0.07, "isotope": "17O", "quadrupole_coupling_size_MHz": 1.0, "highest_NQR_line_MHz": 0.301}, "O4": {"Vzz_1e21_V_per_m2": 0.99, "asymmetry": 0.61, "isotope": "17O", "quadrupole_coupling_size_MHz": 0.614, "highest_NQR_line_MHz": 0.173}, "O5": {"Vzz_1e21_V_per_m2": 3.37, "asymmetry": 0.32, "isotope": "17O", "quadrupole_coupling_size_MHz": 2.09, "highest_NQR_line_MHz": 0.615}, "O6": {"Vzz_1e21_V_per_m2": -3.19, "asymmetry": 0.76, "isotope": "17O", "quadrupole_coupling_size_MHz": 1.98, "highest_NQR_line_MHz": 0.543}, "O7": {"Vzz_1e21_V_per_m2": 1.25, "asymmetry": 0.31, "isotope": "17O", "quadrupole_coupling_size_MHz": 0.775, "highest_NQR_line_MHz": 0.228}, "O8": {"Vzz_1e21_V_per_m2": 2.8, "asymmetry": 0.41, "isotope": "17O", "quadrupole_coupling_size_MHz": 1.73, "highest_NQR_line_MHz": 0.503}, "O9": {"Vzz_1e21_V_per_m2": 1.17, "asymmetry": 0.14, "isotope": "17O", "quadrupole_coupling_size_MHz": 0.726, "highest_NQR_line_MHz": 0.217}, "O10": {"Vzz_1e21_V_per_m2": -1.99, "asymmetry": 0.54, "isotope": "17O", "quadrupole_coupling_size_MHz": 1.23, "highest_NQR_line_MHz": 0.352}}}, "structure": {"cell": {"a": 7.181, "b": 11.442, "c": 12.029}, "sites": [["Na", "4a", 0.0694, 0.0499, 0.4246], ["Na", "4a", 0.0841, 0.561, 0.814], ["U", "4a", 0.1914, 0.7545, 0.2698], ["Mo", "4a", 0.0699, 0.3273, 0.5118], ["Mo", "4a", 0.1762, 0.7901, 0.5977], ["O", "4a", -0.012, 0.2065, 0.8238], ["O", "4a", 0.0059, 0.2552, 0.3843], ["O", "4a", 0.1114, 0.9112, 0.9381], ["O", "4a", 0.0963, 0.9321, 0.5848], ["O", "4a", 0.1082, 0.2111, 0.1689], ["O", "4a", 0.1232, 0.2139, 0.6119], ["O", "4a", 0.1483, 0.9077, 0.2897], ["O", "4a", 0.2113, 0.7299, 0.4633], ["O", "4a", 0.2365, 0.6006, 0.2481], ["O", "4a", 0.2339, 0.5871, 0.9856]], "relaxed_in": "r²SCAN", "starting_structure": "a measured one from the Crystallography Open Database"}, "ground_state": {"method": "r²SCAN", "program": "dft", "energy_above_hull_meV_per_atom": 2, "magnetic_order": "none"}, "notes_on_the_results": {"notes": ["Among the atoms of U, Vzz lies along 4 different directions.", "Where the asymmetry is near 1, Vzz's sign and axis say little.", "The remaining notes are on the crystal's structure and ground state.", "The ground state's band edges weren't searched for again with spin–orbit coupling, so its gap with that may be too wide."]}, "run_times": {"this_property": ["r²SCAN single point with electric field gradients (60 atoms, 54 k-points, 800 eV cutoff): 3.5 min on 16 vCPUs (AMD EPYC)."]}}